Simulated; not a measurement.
{"formula": "SrAg3Ni4O12", "space_group": "Im-3", "property": "magnetic ground state among collinear orders", "method": {"name": "r²SCAN+U (U = 2.4 eV on Ni)", "program": "dft", "known_error": "On oxides and halides with a U in our tests, it told rightly whether a magnet has a net moment or is an antiferromagnet in 158 of 184, missed measured ordered moments by 0.3 μB on average, and gave an order to 10 of 11 that really have none. Its competing phases and elements may have used any of our builds. Put on one zero, their energies agreed within 0.13 meV per atom in nine of ten, but about one magnetic run in fifty ended in another state."}, "notes": ["The moments are spins alone, and a site's is that within a sphere whose radius is about 0.4 of its atom's shortest bond.", "The polarisation is averaged over about 0.1 eV."], "caution": "Some of these results are doubtful; see the notes after them.", "structure": {"cell": {"a": 7.407}, "sites": [["Ag", "6b", 0, 0.5, 0.5], ["Sr", "2a", 0, 0, 0], ["Ni", "8c", 0.25, 0.25, 0.25], ["O", "24g", 0, 0.1856, 0.3025]], "relaxed_in": "r²SCAN+U (U = 2.4 eV on Ni)", "starting_structure": "a calculated one from the Open Quantum Materials Database"}, "values": {"magnetic_order": "ferromagnetic", "kind_of_order_is_decided_in_this_method": true, "net_moment_μB_per_formula_unit": 3.0, "magnetisation_T": 0.17, "site_moments_μB": {"Ni": 1.12, "O": -0.13}, "spin_polarisation_at_fermi_level_percent": 100, "whole_band_gap_of_the_insulating_spin_eV": 1.35, "list_of_orders": [{"order": "parallel spins", "energy_meV_per_magnetic_atom": 0}, {"order": "spins opposed in 1/6 of the Ni–Ni pairs at 3.70 Å and 1/3 at 5.24 Å", "energy_meV_per_magnetic_atom": 46}, {"order": "spins opposed in 1/3 of the Ni–Ni pairs at 3.70 Å and half at 5.24 Å", "energy_meV_per_magnetic_atom": 96}, {"order": "spins opposed in 1/3 of the Ni–Ni pairs at 3.70 Å and 2/3 at 5.24 Å", "energy_meV_per_magnetic_atom": 108}, {"order": "spins opposed in all of the Ni–Ni pairs at 3.70 Å and none at 5.24 Å", "energy_meV_per_magnetic_atom": 349}]}, "ground_state": {"method": "r²SCAN+U", "program": "dft", "energy_above_hull_meV_per_atom": 54}, "notes_on_the_results": {"notes": ["By their coarse meshes of k-points, the list's energies can be several meV off.", "The pairs that O bridges at over 140° are Ni–O–Ni at 3.70 Å (143°).", "This is the lowest state found from 12 collinear starts. The list's distances and energies, per Ni, are from rougher runs with fewer k-points, on the structure relaxed from parallel spins. With the two compared states relaxed and with the full k-points, the best other state of short period (spins opposed in 1/3 of the pairs at 3.70 Å and 2/3 at 5.24 Å) lies 104 meV per Ni higher. An order that turns over less often, as with two layers up and two down, or unevenly, as with one spin in four, lies closer to parallel spins, at +47 meV per Ni with the full k-points, but isn't counted as the best other state. At least one more order whose period is longer than the shortest in its direction lies closer too, and isn't counted either. The list leaves out further states, from +172 up.", "The electrons with a U may settle in several states, and this is the lowest that a search found in this cell.", "It is a half-metal, with its gap in the minority spin.", "The crystal comes out as a metal with its U, which suits insulators: a U favours moments, and an order of charges or orbitals that would open a gap can be missed."]}}